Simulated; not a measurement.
{"formula": "CdGa2S4", "space_group": "I-4", "property": "spin–orbit splittings at the band edges", "method": {"name": "r²SCAN with spin–orbit coupling", "program": "dft", "known_error": "In our tests on 11 semiconductors with no atom heavier than tellurium, r²SCAN's split-off energies were typically 5% under the measured ones (in Carrier and Wei, arXiv:cond-mat/0403409), while its gaps are usually too narrow, and its spin splittings have had only one test against measurement (Sakano et al., arXiv:1205.3005)."}, "notes": ["The bands, and so the gap, were made self-consistent with spin–orbit coupling, with no atom moved.", "Coordinates of k are in the reciprocal axes of the conventional cell.", "The remaining notes are on the crystal's structure and ground state.", "The gap in r²SCAN is typically 20 to 30% too narrow, by our tests."], "caution": "The crystal's structure or ground state is in some doubt; see the notes after the results.", "values": {"r²SCAN_gap_without_the_coupling_eV": 2.73, "r²SCAN_gap_with_the_coupling_eV": 2.7, "valence_top_at": "near k = (0.03, 0.01, 0)", "conduction_bottom_at": "Γ", "valence_split_off_energy_eV": 0.077, "valence_spin_splitting_meV": 14, "valence_spin_splitting_coefficient_α_eV_Å": 0.16, "conduction_spin_splitting_meV": 0, "conduction_spin_splitting_coefficient_α_eV_Å": "under 0.05"}, "measured": ["The measured band gap is 3.44 eV, the lowest of reported values up to 3.58 eV, at 300 K, taken here to be of the form with space group I-4 (quoted by Venger et al., 2002).", "A measured gap includes the effects of vibrations and of spin–orbit coupling, which usually narrow it, and an optical one is lower again by the exciton's binding. Where the gap is indirect, a value that isn't said to be direct or indirect may be the lowest direct gap.", "Measured: band gap 3.44 eV (298 K, direct; nature of gap disputed, absorption).", "Measured: band gap 3.44 eV.", "Measured: band gap 3.44 eV (defect chalcopyrite, 298 K)."], "structure": {"cell": {"a": 5.6, "c": 10.198}, "sites": [["Cd", "2a", 0, 0, 0], ["Ga", "2b", 0, 0, 0.5], ["Ga", "2c", 0, 0.5, 0.25], ["S", "8g", 0.2332, 0.2271, 0.6354]], "relaxed_in": "r²SCAN", "starting_structure": "a measured one from the Crystallography Open Database"}, "ground_state": {"method": "r²SCAN", "program": "dft", "energy_above_hull_meV_per_atom": 0, "magnetic_order": "none"}, "notes_on_the_results": {"notes": ["Without the coupling, the valence edge at Γ has three levels within 19 meV. With it, the second pair of levels there lies 13 meV lower than the first, and the third 85 meV lower. That fits one threefold level which the crystal field has split, with a split-off energy of 77 meV, though the levels' orbitals weren't examined.", "Without the coupling, the conduction edge isn't a threefold level that lies clear of the other bands, so it gets no split-off energy.", "Spins at the valence edge: the band's two branches lie 14 meV apart. The edge lies 0.037 Å⁻¹ from Γ, where time reversal makes them meet, and 2.4 meV higher than the band there. Near Γ they part by 2αk, with a linear coefficient α of 0.16 eV Å across [0 0 1] and next to nothing along it. The spins turn the opposite way to k as k goes round the point, in Dresselhaus's pattern. Their component along any one axis makes up at most 50% of their squared length, with each direction of k weighted by its splitting squared. By the same measure, Rashba's pattern makes up 0%.", "Spins at the conduction edge: the band's two branches lie within 1 meV of each other. Near Γ they have no splitting that is linear in k, or one with a coefficient under 0.05 eV Å.", "The remaining notes are on the crystal's structure and ground state.", "Learned potentials relaxed some other structures of this formula and put them higher, and DFT didn't calculate them, so one may still be lower."]}, "run_times": {"this_property": ["r²SCAN+SOC single point with band energies (7 atoms, 4×4×4 k-mesh, with a search for the band edges over many further k-points): 15 s on 16 vCPUs (AMD EPYC)."]}}